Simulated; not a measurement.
{"property": "capture of carriers at a defect's level", "host": "monoclinic HfO₂", "formula": "HfO2", "space_group": "P2_1/c", "defect": "Al on a site of Hf next to Sr on a site of Hf", "symbol": "Al_Hf–Sr_Hf", "level": "(-2/-3)", "series": ["Capture at the levels of Al_Hf–Sr_Hf in monoclinic HfO₂", "Capture at the (-2/-3) level of Al_Hf in monoclinic HfO₂, alone and with a neighbouring defect", "Capture at the (-2/-3) level of Sr_Hf in monoclinic HfO₂, alone and with a neighbouring defect"], "method": "Every value is calculated by DFT, and not measured, in our plane-wave PAW DFT code. Each is under its method's name: the screened hybrid HSE06; DD-r²SCAN, which is r²SCAN with a share of 1/ε∞ = 0.22 of unscreened exact exchange; the middle-range hybrid HISS; or plain r²SCAN, whose gap is too narrow. The cell has 144 sites, on r²SCAN's lattice, with one mean-value k-point and smooth cutoffs centred on 510 eV (HSE06 and HISS) and 540 eV (DD-r²SCAN and r²SCAN). Each charge's start came from a search of many sites, shapes and spins in r²SCAN and HSE06, on an earlier build. HSE06 relaxed those starts. To find two states that a downhill path joins, one charge's structure is then given the other charge and relaxed. Each method relaxed both states at those spins, and followed each along the line through the minima, with closed shells kept unpolarised. Lower electronic states were searched for at both minima's structures, and not at the other points. The points take a looser SCF tolerance than the default, which moved a test's energy by under 0.2 meV. Where the carrier leaves its orbital on the defect, the difference of the two curves is extended as a straight line. Levels have Kumagai and Oba's correction (Phys. Rev. B 89, 195205), and count from that method's own band edges. The ions beyond the cell are added, as a second vibration that a point charge displaces, to the relaxation energies, Huang–Rhys factors, light, barriers and cross-sections. Cross-sections follow Alkauskas, Yan and Van de Walle (Phys. Rev. B 90, 075202), on each method's anharmonic curves. All take HSE06's electron–phonon coupling with the bands within 26 meV of the edge, uncorrected for the cell's charge, and a point charge's Sommerfeld factor at HSE06's harmonic mean mass. That analysis is by our own code. There is no spin–orbit coupling, dispersion term, vibrational entropy or narrowing of the gap by vibrations.", "lab_check": {"result": "This kind missed most of the marks that were set before it was compared with measurements. Only its levels passed. The figures are HSE06's, mostly for Si, Ge and GaN, and no gate oxide or silicon nitride was checked.", "levels": "Passed in HSE06 and DD-r²SCAN, and missed in the other two. 55 of 57 were found, and missed by 0.13 eV on average (10% of the gap), and by up to 0.67. DD-r²SCAN's missed by 0.13, HISS's by 0.18 and r²SCAN's by 0.28. Differences within a host missed by 0.14 eV, which is 90% of their mean size, though those over 0.2 eV had the right sign in 93% of pairs. The only three in oxides (Ga₂O₃ and ZnO) were all about 0.4 eV too shallow (34 to 71% of their depth). HSE06's gaps of GaN and AlN are 8% too narrow, and the other hybrids' 5 to 16% too wide. Oxides' gaps may be further off.", "relaxation_energies": "Missed. 20 were too large by 0.17 eV on average (53% of the measured mean), as an offset and not a factor, and the other hybrids' were larger still. In GaN about 0.07 eV of that comes from how the measured ones are defined. Changes within a host were good to 28%, and those over 0.1 eV had the right sign in 96% of pairs. Ten phonon energies were 37% too low, largely as they leave out the ions beyond the cell.", "light": "Missed. All 16 energies were too low, by 0.45 eV on average (17%; DD-r²SCAN's missed by 12% and HISS's by 11%) and by up to 1.3 in ZnO, though changes over 0.2 eV within a host all had the right sign. Ten widths in GaN were within 11% on average, but their order was unreliable.", "cross_sections": "Missed badly. 30 of 44 got a value. The 16 that release under three times their relaxation energy were off by a median factor of 10, and by up to 10⁵. The other 14 were off by a median factor of about 6,000, and by up to 10¹⁰ or more, nearly all too low, as were all 7 at attractive centres.", "barriers": "Missed. The cross-sections' own had a value for only 11, which missed by 0.02 eV on average, or as much as their size. Of the 16 classical barriers on the curves, 8 were under 0.1 eV, and the rest were 0.12 to 2.3 eV. So a high barrier or a small cross-section here doesn't show that the real capture is slow."}, "known_error": "A random sample, of 69 levels of 25 defects, was repeated in HSE06 in a cell about twice as large, at one k-point. In gaps over 2 eV the levels moved by 0.3% of the gap on average, the relaxation energies by 1.5% of their mean and the barriers by 5% of theirs. In narrower gaps those were 1.3%, 7% and 27%, the last mostly in a few cases. Cross-sections typically moved under twofold, but at worst by over 10⁵ (in Ge). By the later, fuller set of those repeats, about one in nine distances between the minima, and one in seven Huang–Rhys factors, moved by 10% or more. Searching 26 crossings in all coordinates changed their barriers by about 20% of their mean, and lowered 5 by over 0.1 eV. In a small cell, VASP's HSE06 repeated 172 sums of the two relaxation energies to 0.3% of their mean in the wider gaps, and to 0.5% in the narrower. In one more it ended in another electronic state, and was 55% higher. A barrier that rests on an extended curve is rough. Searching 61 defects again, with three times the random moves, found a lower state at 7 of their 183 stable charges (4%).", "definitions": "Q is the mass-weighted distance along the straight line from the higher charge's minimum (x = 0) to the lower's (x = 1). A charge's relaxation energy is its energy at the other's structure above its own minimum. Its phonon energy is from the cell's curvature along Q about that minimum, and its Huang–Rhys factor counts the phonons in its relaxation. A barrier on the curves is the least classical energy at which the two states meet, with the carrier at its band's edge. Tunnelling or a crossing off the line can make a real activation energy far lower, and a repulsive centre's field adds to it. Marcus's is (released − λ)²/4λ, for the mean relaxation energy λ, where the two are within twofold. A capture is inverted if it releases more than the final charge's relaxation energy. Light's energies are vertical ones, between the level and that band's edge. They're given where they lie in the gap and both charges keep the carrier on the defect, and don't show that it glows. A width is at half height, for a Gaussian. It takes one vibration along the line for all those in the cell, and so is narrower than they would give wherever soft and stiff ones both take part. A cross-section is for direct capture by many phonons alone, into one final structure, and is the coefficient over √(3kT/m), with the density-of-states mass. It leaves out capture through excited or hydrogen-like states, other vibrations, Auger capture and light, so a real one can be far larger. The carrier is taken to be in its band, though many oxides trap holes by themselves. A host's atom between the sites, with an empty site beside it, has sometimes just swung aside by about 1 Å, with its bonds whole. A small v is a vacancy.", "notes_with_values_in_HSE06_unless_they_name_another_method": ["In this host HSE06 traps a hole with no defect, about 0.11 eV from its band's edge. So a defect binds one only by as much as its level is deeper than that.", "Some of these results are doubtful; see the notes after them."], "band_gap_eV": {"HSE06": 5.72, "DD-r²SCAN": 6.58, "HISS": 6.58, "r²SCAN": 4.59}, "level_above_valence_band_eV": {"HSE06": 1.99, "DD-r²SCAN": 2.46, "HISS": 2.47, "r²SCAN": 1.32}, "distance_between_the_minima_u½Å": {"HSE06": 3.29, "DD-r²SCAN": 3.3, "HISS": 3.26, "r²SCAN": 3.23}, "longest_move_of_an_atom_Å": {"HSE06": 0.24, "DD-r²SCAN": 0.24, "HISS": 0.23, "r²SCAN": 0.23}, "part_of_each_relaxation_energy_from_ions_beyond_the_cell_eV": 0.28, "states": [{"charge": -2, "net_spin_μB": 1, "structure_in_HSE06": "One Al lies 0.35 Å from a 7-fold site of Hf, with 6 O at 1.83 to 2.26 Å. One Sr lies 0.34 Å from a 7-fold site of Hf, with 7 O at 2.27 to 2.59 Å. Those two atoms are 3.75 Å apart.", "relaxation_is_a_rough_one_from_an_extended_curve_in": "r²SCAN", "relaxation_energy_eV": {"HSE06": 1.34, "DD-r²SCAN": 1.42, "HISS": 1.53, "r²SCAN": 1.09}, "phonon_energy_meV": {"HSE06": 32, "DD-r²SCAN": 32, "HISS": 34, "r²SCAN": 29}, "Huang_Rhys_factor": {"HSE06": 37.0, "DD-r²SCAN": 39.0, "HISS": 40.0, "r²SCAN": 31.0}}, {"charge": -3, "net_spin_μB": 0, "structure_in_HSE06": "One Al lies on a 7-fold site of Hf, with 6 O at 1.80 to 2.22 Å. One Sr lies on a 7-fold site of Hf, with 7 O at 2.28 to 2.55 Å. Those two atoms are 3.70 Å apart.", "relaxation_energy_eV": {"HSE06": 1.69, "DD-r²SCAN": 1.75, "HISS": 1.84, "r²SCAN": 1.5}, "phonon_energy_meV": {"HSE06": 32, "DD-r²SCAN": 32, "HISS": 33, "r²SCAN": 30}, "Huang_Rhys_factor": {"HSE06": 48.0, "DD-r²SCAN": 49.0, "HISS": 50.0, "r²SCAN": 44.0}}], "electron_capture": {"reaction": "Al_Hf–Sr_Hf(-2) + e⁻ → Al_Hf–Sr_Hf(-3)", "centre": "repulsive", "energy_released_eV": {"HSE06": 3.73, "DD-r²SCAN": 4.12, "HISS": 4.1, "r²SCAN": 3.27}, "Marcus's_barrier_eV": {"HSE06": 0.81, "DD-r²SCAN": 1.02, "HISS": 0.87, "r²SCAN": 0.75}, "emitted_light_eV": {"HSE06": 2.03, "DD-r²SCAN": 2.38, "HISS": 2.26, "r²SCAN": 1.76}, "its_width_at_0_K_eV": {"HSE06": 0.65, "DD-r²SCAN": 0.66, "HISS": 0.69, "r²SCAN": 0.61}, "absorbed_light_that_frees_the_carrier_eV": {"HSE06": 5.06, "DD-r²SCAN": 5.54, "HISS": 5.63}, "direct_multiphonon_cross_section_at_300_K_cm²": {"HSE06": "under 1e-24", "DD-r²SCAN": "under 1e-24", "HISS": "under 1e-24", "r²SCAN": 8.4e-24}, "in_HSE06": {"coupling_eV_per_u½Å": 0.012, "coupling_taken_at": "Al_Hf–Sr_Hf(-3)", "Sommerfeld_factor_at_300_K": 0.00016}}, "hole_capture": {"reaction": "Al_Hf–Sr_Hf(-3) + h⁺ → Al_Hf–Sr_Hf(-2)", "centre": "attractive", "energy_released_eV": {"HSE06": 1.99, "DD-r²SCAN": 2.46, "HISS": 2.47, "r²SCAN": 1.32}, "barrier_rests_on_an_extended_curve_in": "HSE06, DD-r²SCAN, HISS and r²SCAN", "barrier_on_the_curves_eV": {"r²SCAN": 0.02}, "Marcus's_barrier_eV": {"HSE06": 0.04, "DD-r²SCAN": 0.12, "HISS": 0.09, "r²SCAN": 0.0}, "emitted_light_eV": {"HSE06": 0.66, "DD-r²SCAN": 1.04, "HISS": 0.95}, "its_width_at_0_K_eV": {"HSE06": 0.49, "DD-r²SCAN": 0.51, "HISS": 0.54}, "absorbed_light_that_frees_the_carrier_eV": {"HSE06": 3.69, "DD-r²SCAN": 4.2, "HISS": 4.31, "r²SCAN": 2.82}, "doubts_on_the_cross_section": "A value over 1.4e-14 cm² passes what s-wave scattering allows at 300 K, so it only shows that the capture is very fast.", "direct_multiphonon_cross_section_at_300_K_cm²": {"HSE06": 1.4e-14, "DD-r²SCAN": 4.8e-16, "HISS": 1.8e-15, "r²SCAN": 1.7e-13}, "its_range_among_the_hybrids_in_decades": 1.5, "in_HSE06": {"coupling_eV_per_u½Å": 0.011, "coupling_taken_at": "Al_Hf–Sr_Hf(-2)", "Sommerfeld_factor_at_300_K": 45.0, "coefficient_at_300_K_cm³_per_s": 9.4e-08, "cross_section_cm²": {"150 K": 1.4e-14, "450 K": 1.7e-14}, "its_activation_energy_near_300_K_eV": 0.01}}, "agreement_between_methods": {"the_level_lies": {"in the gap's lower half": "HSE06, DD-r²SCAN, HISS and r²SCAN"}, "the_lower_barrier_on_the_curves_is": {"the hole's": "HSE06, DD-r²SCAN, HISS and r²SCAN"}, "the_electron's_capture_is": {"inverted": "HSE06, DD-r²SCAN, HISS and r²SCAN"}, "the_hole's_capture_is": {"inverted": "HSE06, DD-r²SCAN, HISS and r²SCAN"}, "range_of_λ_among_the_hybrids_as_percent_of_its_mean": 10}, "atoms_in_HSE06": {"orbital_that_takes_the_carrier": "By Löwdin's projections at x = 0.5 and one k-point, which can make like atoms differ, it has 47% on O2 (mostly p) and 37% on O13 (mostly p), and 5% on the half of the atoms that is furthest from the defect.", "bonds_and_near_distances_that_change_most_Å_from_-2_to_-3": ["O2–O13 2.10 → 2.48", "O2–Sr1 2.503 → 2.362", "Hf1–O14 2.106 → 2.239", "Hf1–O2 2.130 → 2.009", "O3–Al1 1.916 → 2.025", "Hf3–O13 2.098 → 2.005", "Hf2–O13 2.131 → 2.061"], "columns": "atom | place at x = 0, in Å from the defect's middle | move to x = 1, in Å | moments at x = 0 and 1, in μB | Bader charges likewise", "nearest_atoms": ["Al1 | -1.29 -1.32 0.29 | 0.06 0.09 -0.05 | 0.01 0.00 | 2.59 2.58", "Sr1 | 1.29 1.32 -0.29 | 0.07 0.03 0.00 | 0.02 0.00 | 1.60 1.59", "O1 | 0.35 -2.14 0.36 | 0.00 -0.04 0.03 | 0.01 0.00 | -1.48 -1.47", "O2 | -0.86 0.14 -0.76 | 0.24 0.01 0.02 | 0.52 0.00 | -1.15 -1.50", "O3 | -2.37 -2.58 1.26 | 0.00 0.00 -0.01 | 0.00 0.00 | -1.50 -1.47", "O4 | -0.60 -0.41 1.86 | 0.00 -0.02 0.05 | 0.01 0.00 | -1.45 -1.45", "O5 | -2.02 -2.39 -1.26 | 0.01 0.02 -0.01 | 0.00 0.00 | -1.48 -1.48", "O6 | -2.95 0.02 1.05 | 0.04 -0.01 -0.04 | 0.00 0.00 | -1.45 -1.46", "O7 | 0.34 3.26 0.39 | 0.01 0.01 0.00 | 0.00 0.00 | -1.35 -1.35", "O8 | 2.33 -0.10 1.21 | 0.01 -0.01 0.01 | 0.00 0.00 | -1.40 -1.40", "O9 | 0.68 2.19 -2.42 | -0.01 0.01 0.01 | 0.00 0.00 | -1.36 -1.36", "O10 | 2.74 -0.15 -1.61 | 0.03 -0.01 -0.01 | 0.00 0.00 | -1.40 -1.40", "O11 | 2.72 2.64 1.38 | 0.02 0.02 0.02 | 0.00 0.00 | -1.40 -1.41", "O12 | 3.17 2.69 -1.43 | 0.03 0.01 -0.01 | 0.00 0.00 | -1.41 -1.41", "O13 | -2.70 0.17 -1.77 | -0.14 0.03 -0.08 | 0.40 0.00 | -1.12 -1.36", "Hf1 | -0.97 1.10 -2.65 | -0.01 -0.09 0.14 | 0.00 0.00 | 2.74 2.73", "Hf2 | -3.53 1.52 -0.34 | 0.00 -0.04 -0.04 | 0.00 0.00 | 2.77 2.77", "Hf3 | -3.14 -1.49 -2.96 | -0.02 0.06 0.01 | 0.01 0.00 | 2.76 2.75", "O14 | -1.63 2.59 -4.00 | -0.01 -0.01 0.02 | 0.00 0.00 | -1.41 -1.41"]}, "curves_in_HSE06": {"columns": "x | Q in u½Å | the cell's energy in eV above its own minimum, of Al_Hf–Sr_Hf(-2) | of Al_Hf–Sr_Hf(-3). Brackets mark a point that the curve leaves out, as one charge's electrons are changing their state there or before it, and a dash one that wasn't obtained.", "points": ["-1.25 | -4.10 | 2.628 | (7.539)", "-0.95 | -3.13 | 1.429 | 5.887", "-0.65 | -2.14 | 0.625 | 4.125", "-0.34 | -1.12 | 0.161 | 2.631", "0.00 | 0.00 | 0.000 | 1.410", "0.25 | 0.82 | 0.077 | 0.774", "0.50 | 1.65 | 0.294 | 0.336", "0.75 | 2.47 | 0.629 | 0.082", "1.00 | 3.29 | 1.053 | 0.000", "1.32 | 4.36 | (1.566) | 0.133", "1.69 | 5.57 | – | 0.591", "2.07 | 6.82 | – | 1.391", "2.48 | 8.17 | – | 2.591"]}, "host_crystal": {"primitive_cell_Å": ["5.1136 0.0000 -0.0068", "0.0000 5.1816 0.0000", "-0.8647 0.0000 5.2237"], "supercell_matrix": [[-1, 2, -1], [1, 2, 1], [2, -1, -1]], "nearest_image_Å": 12.4, "means_over_directions_in_r²SCAN": {"optical_permittivity": 4.55, "static_permittivity": 17.6, "mean_longitudinal_optical_phonon_meV": 83}, "masses_of_one_band_and_valley_in_HSE06": {"electron": {"density_of_states": 1.6, "harmonic_mean": 1.3}, "hole": {"density_of_states": 3.1, "harmonic_mean": 2.7}}}, "notes_on_the_results": {"notes_with_values_in_HSE06_unless_they_name_another_method": ["Al_Hf–Sr_Hf(-2) is never the lowest charge (a negative U), by at least 0.03 eV: -1 and -3 are equal at 2.02 eV from the valence band's edge."]}, "run_times": ["HSE06 relaxation and search for lower electronic states in our DFT code, 3 runs (144 atoms): 32 to 39 s each on one H100.", "HSE06 in our DFT code: both charges' relaxations, the points of both curves, and the searches for lower electronic states (144 atoms): 231 s on one H100.", "HSE06 relaxation of the perfect supercell, and band edges in the primitive cell, in our DFT code (144 atoms): 19 s on one H200.", "HSE06 electron–phonon couplings with the band edges in our DFT code (144 atoms): 190 s on one H100.", "DD-r²SCAN in our DFT code: both charges' relaxations, the points of both curves, and the searches for lower electronic states (144 atoms): 349 s on one H100.", "DD-r²SCAN relaxation of the perfect supercell, and band edges in the primitive cell, in our DFT code (144 atoms): 17 s on one H200.", "HISS in our DFT code: both charges' relaxations, the points of both curves, and the searches for lower electronic states (144 atoms): 332 s on one H100.", "HISS relaxation of the perfect supercell, and band edges in the primitive cell, in our DFT code (144 atoms): 49 s on one H200.", "r²SCAN in our DFT code: both charges' relaxations, the points of both curves, and the searches for lower electronic states (144 atoms): 1,079 s on 32 vCPUs (Intel Xeon 6975P-C).", "r²SCAN relaxation of the perfect supercell, and band edges in the primitive cell, in our DFT code (144 atoms): 20 s on 32 vCPUs (AMD EPYC)."]}